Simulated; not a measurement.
{"formula": "Ca6PN2Br3", "space_group": "C2/m", "property": "electric field gradients and quadrupole couplings", "method": {"name": "r²SCAN", "program": "dft", "known_error": "In our tests on 74 crystals, 83 quadrupole couplings of various elements lay typically 10% from the measured ones, and within 25% four times in five, though small ones can be far off."}, "notes": ["The gradients are for atoms at rest. Vzz is the tensor's principal value of largest size. A coupling is the size of eQVzz/h, for the isotope's tabulated quadrupole moment Q (Stone, IAEA, INDC(NDS)-0833, 2021). A site's number counts its element's sites in the structure's order.", "The remaining notes are on the crystal's structure and ground state.", "The gap in r²SCAN is typically 20 to 30% too narrow, by our tests."], "caution": "Some of these results are doubtful; see the notes after them.", "structure": {"cell": {"a": 6.699, "b": 11.599, "c": 7.307, "beta": 107.82}, "sites": [["Ca", "4i", 0.3044, 0, 0.8164], ["Ca", "8j", 0.2443, 0.1829, 0.1841], ["P", "2a", 0, 0, 0], ["N", "4g", 0, 0.3334, 0], ["Br", "2d", 0, 0.5, 0.5], ["Br", "4h", 0, 0.164, 0.5]], "relaxed_in": "r²SCAN", "starting_structure": "a calculated one from the Alexandria database"}, "values": {"sites": {"Ca1": {"Vzz_1e21_V_per_m2": 1.94, "asymmetry": 0.62, "isotope": "43Ca", "quadrupole_coupling_size_MHz": 1.92, "highest_NQR_line_MHz": 0.394}, "Ca2": {"Vzz_1e21_V_per_m2": 1.97, "asymmetry": 0.59, "isotope": "43Ca", "quadrupole_coupling_size_MHz": 1.95, "highest_NQR_line_MHz": 0.402}, "P": {"Vzz_1e21_V_per_m2": 1.21, "asymmetry": 0.03}, "N": {"Vzz_1e21_V_per_m2": 1.02, "asymmetry": 0.03, "isotope": "14N", "quadrupole_coupling_size_MHz": 0.505, "highest_NQR_line_MHz": 0.382}, "Br1": {"Vzz_1e21_V_per_m2": 6.85, "asymmetry": 0.87, "Vzz_axis": "at 30° to its shortest bond (to Ca)", "isotope": "79Br", "quadrupole_coupling_size_MHz": 51.1, "highest_NQR_line_MHz": 28.6}, "Br2": {"Vzz_1e21_V_per_m2": 6.42, "asymmetry": 0.34, "Vzz_axis": "at 39° to its shortest bond (to Ca)", "isotope": "79Br", "quadrupole_coupling_size_MHz": 48.0, "highest_NQR_line_MHz": 24.4}}}, "ground_state": {"method": "r²SCAN", "program": "dft", "energy_above_hull_meV_per_atom": 31, "magnetic_order": "none"}, "notes_on_the_results": {"notes": ["By Löwdin's projections, Br1's p orbital along the axis of Vzz holds 1.79 electrons, and the two across it 1.85 each on average; Br2's p orbital along the axis of Vzz holds 1.79 electrons, and the two across it 1.85 each on average. These counts move charge from anions to cations, so they compare only between sites with like neighbours, and to about 0.03 electron. In our tests an imbalance of under 0.2 electron followed the gradient poorly.", "Where the asymmetry is near 1, Vzz's sign and axis say little."]}, "run_times": {"this_property": ["r²SCAN single point with electric field gradients (12 atoms, 180 k-points): 7 s on 16 vCPUs (Intel Xeon).", "r²SCAN single point (12 atoms, 180 k-points): 6 s on 16 vCPUs (Intel Xeon).", "Together these used 3.5 vCPU-minutes."]}}